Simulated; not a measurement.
{"formula": "FeO", "space_group": "C2/m", "property": "vacancy", "of": {"defect": "Fe vacancy", "charge": 0}, "method": {"name": "r²SCAN+U (U = 2.5 eV on Fe) supercell, relaxed in a fixed cell", "program": "dft", "known_error": ""}, "notes": ["Those differ slightly, which adds to the error of any difference between the runs, and can by itself fail a check.", "Only the neutral defect was calculated, though in a crystal with a gap a charged one may cost less.", "The remaining notes are on the crystal's structure and ground state.", "The crystal's structure is within 0.1 Å of space group Immm.", "A real form can lie above another if it is made at high pressure or temperature. DFT can also misrank two forms, as r²SCAN puts rutile above anatase, and hcp Co above bcc.", "In our tests on oxides, the gap in r²SCAN with a U missed measured ones by 0.5 eV on average, and was about as often too wide as too narrow.", "r²SCAN+U can choose the wrong magnetic order, or give one to a crystal that really has none.", "With a U, an order of the d orbitals can distort a crystal far more than it really does."], "caution": "The crystal's structure or ground state is in some doubt; see the notes after the results.", "values": {"formation_energy_with_its_atom_put_in_its_element_eV": null, "element_as": null, "change_of_net_moment_muB": null}, "structure": {"cell": {"a": 5.33, "b": 3.096, "c": 2.956, "beta": 123.14}, "sites": [["Fe", "2a", 0, 0, 0], ["O", "2d", 0, 0.5, 0.5]], "relaxed_in": "r²SCAN+U (U = 2.5 eV on Fe)", "starting_structure": "a measured one from the Crystallography Open Database"}, "ground_state": {"method": "r²SCAN+U", "program": "dft", "energy_above_hull_meV_per_atom": 31, "magnetic_order": "antiferromagnetic", "kind_of_order_is_decided_in_this_method": false}, "notes_on_the_results": {"notes": ["Its energy isn't settled. The crystal itself has a lower form, into which the defect lets it relax. With the atom put back, the supercell of 80 atoms relaxes to 7 meV per atom under the crystal, or 0.54 eV in all. There O has moved furthest, by 0.22 Å, and to within 0.1 Å the space group is P1. It changes how the orbitals are filled over 5.2 Å away, so the supercell has left the crystal's state. In a supercell of 80 atoms that repeats every 10.0 Å, the calculation gave 0.58 eV for the vacancy, against Fe's fitted energy. The vacancy is set against the supercell relaxed without it, which lies 0.54 eV under the undistorted crystal. The cell's net moment changed by 6.00 μB. A lone vacancy's energy in this crystal may be very different, so nothing here counts as a value. A learned potential (PET-OMat) finds the crystal itself ready to distort, as DFT does, so DFT started from the undistorted crystal. There was no general search for other minima, and one may be lower. Four further starting structures for DFT had a new bond between two of the vacancy's anions, or one anion moved into the empty site. One of the second kind gave the lowest form. Its lead over the other forms may include the crystal's own gain.", "The remaining notes are on the crystal's structure and ground state.", "The crystal's relaxation began in space group R-3m with 2 atoms in the primitive cell, and didn't keep that symmetry.", "Another structure of this formula, one from the Materials Project in space group C2/c, lies 14 meV per atom below the crystal.", "The lowest calculated mixture of competing phases rests on the fitted energy of Fe, with which that metal's compounds are usually off by 0.1 eV for each of its atoms, and seldom by over 0.3. Alloys and other metal-rich compounds of Fe are left out in r²SCAN+U, and one of them might lower the mixture.", "The magnetic order is undecided, since a last start reached a state below the one that is given, and no other orders were tried there.", "The magnetic order is in doubt, since the runs that ranked the orders may have filled the orbitals differently.", "Relaxed from bonds that are long and short in turn from ion to ion, which the starting structure's symmetry forbids, the crystal reaches a state with opposed spins that lies 23 meV per Fe below the state that is given, with a gap of about 1.6 eV. That shifts atoms by up to 0.15 Å, and the gain includes any tilts or other moves that come with it. So it would distort, and the values are the undistorted crystal's."]}, "run_times": {"this_property": ["The learned potential PET-OMat, relaxations of a supercell with a vacancy (79 atoms, 1 defect position): 25 s on 16 vCPUs (AMD EPYC).", "r²SCAN+U relaxation in a fixed cell, 12 runs (79 atoms, 8 k-points, spin-polarised): from 2.2 min (8 steps) to 27 min (49 steps) on 16 vCPUs (AMD EPYC), summing to 3.0 h.", "r²SCAN+U single point, 2 runs (4 atoms, spin-polarised): 7 s (160 k-points) and 10 s (540 k-points) on 4 vCPUs (AMD EPYC).", "r²SCAN+U single point, 2 runs (79 atoms, 3×3×3 k-mesh, spin-polarised): 2.8 to 3.5 min each on 16 vCPUs (AMD EPYC).", "r²SCAN+U relaxation in a fixed cell, with its SCF unconverged, 2 runs (79 atoms, 8 k-points, spin-polarised): 15 min and 96 min (13 steps) on 16 vCPUs (AMD EPYC).", "r²SCAN+U relaxation in a fixed cell, unfinished, 2 runs (79 atoms, 8 k-points, spin-polarised): 5.0 h each on 32 vCPUs (AMD EPYC).", "r²SCAN+U relaxation in a fixed cell, 6 runs (8 k-points, spin-polarised): from 9.1 min (80 atoms, 11 steps) to 26 min (79 atoms, 51 steps) on 16 vCPUs (AMD EPYC), summing to 2.0 h.", "r²SCAN+U single point (79 atoms, 3×3×3 k-mesh, spin-polarised): 1.9 min on 16 vCPUs (AMD EPYC).", "r²SCAN+U single point, with its SCF unconverged (80 atoms, 3×3×3 k-mesh, spin-polarised): 49 min on 16 vCPUs (AMD EPYC).", "r²SCAN+U single point (80 atoms, 3×3×3 k-mesh, spin-polarised): 25 min on 32 vCPUs (AMD EPYC).", "Together these used 458 vCPU-hours.", "Its runs, timed or not, include those on the perfect crystal, but not any shared ones behind its element's energy."]}}